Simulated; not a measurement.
{"formula": "PrCu3Ru4O12", "space_group": "Im-3", "property": "magnetic moments under pressure", "method": {"name": "r²SCAN, from cells of slightly less and more volume with the shape and atoms relaxed, at 0 K", "program": "our DFT code", "known_error": "In our tests of r²SCAN on three strongly magnetic metals, the net moment's fall with pressure was within 12% of the measured one in two of them, but three times too small in YFe₂, and in 29 crystals whose d ln m/d ln V was 1 or more, another meta-GGA found no magnetic order in half, and typically differed by a factor of two in the rest; none of those tests used our PAW files with 4f in the core."}, "notes": ["The remaining notes are on the crystal's structure and ground state.", "Pr is calculated as trivalent, with its 4f electrons held in the core, so their moment and levels are left out. Its PAW file is pslibrary's, regenerated with an added f projector that was set by agreement with VASP.", "r²SCAN binds monovalent Cu in oxides too weakly against divalent Cu and the metal, by about 0.1 eV for each Cu atom in our test against measurement. So it makes Cu₂O unstable against CuO and Cu, though the real one is stable.", "Without a U, r²SCAN can turn an insulating oxide or halide with moments into a metal.", "r²SCAN can give a metal moments that are too large, or that the real one lacks, and can choose the wrong order."], "caution": "The crystal's structure or ground state is in some doubt; see the notes after the results.", "values": {"log_moment_slope_with_log_volume": 1.06, "hydrostatic_bulk_modulus_GPa": 236}, "structure": {"cell": {"a": 7.463}, "sites": [["Pr", "2a", 0, 0, 0], ["Cu", "6b", 0, 0.5, 0.5], ["Ru", "8c", 0.25, 0.25, 0.25], ["O", "24g", 0, 0.1717, 0.3071]], "relaxed_in": "r²SCAN", "starting_structure": "a calculated one from the Materials Project"}, "ground_state": {"method": "r²SCAN", "program": "our DFT code", "energy_above_hull_meV_per_atom": 11, "magnetic_order_without_4f_moments": "ferrimagnetic"}, "notes_on_the_results": {"notes": ["With 2% less and more volume (steps of 0.02 in ln V), and the shape and atoms relaxed, in the same magnetic order, the pressure changes by +4.94 and −4.51 GPa, which is a bulk modulus of 236 GPa.", "The integral of the spin density's size, which is 0.35 μB per atom, changes by −2.19% when squeezed and by +2.04% when stretched, so d ln m/d ln V is 1.06. The net moment doesn't change.", "The remaining notes are on the crystal's structure and ground state.", "The ground state leaves out spin–orbit coupling, which is strong on Ru, and can change or remove the moments, and with them the order and any gap."]}, "run_times": {"this_property": ["Our DFT code, r²SCAN relaxation in a fixed cell, 3 runs (20 atoms, 8×8×8 k-mesh, spin-polarised): from 23 s (3 steps) to 30 s (4 steps) on 16 vCPUs (AMD EPYC), summing to 82 s."]}}